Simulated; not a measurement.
{"formula": "Li6Ir2O7", "space_group": "P-1", "property": "band gap", "method": {"name": "HSE06, without phonons or spin–orbit coupling, but for the values that name the coupling", "program": "dft", "known_error": "We have no test on such crystals, and in our tests on nine compounds of Pd, Pt or Ir without moments, none an oxide, fluoride or chloride, HSE06 missed the measured gap by 0.3 eV on average, either way."}, "notes": ["In our tests on eight semiconductors of Ru or Ir, HSE06's gaps were 0.3 eV wider than measured on average, and r²SCAN's were the nearer in six.", "HSE06's band edges were sought on its k-mesh, at points where the ground state's bands lie at or near their edges, and where its own levels pointed to a narrower gap. So a place that symmetry doesn't fix is usually taken from those bands, and is only rough.", "The change that spin–orbit coupling makes to the gap is from HSE06 made self-consistent with it.", "Coordinates of k are in the reciprocal axes of the conventional cell."], "values": {"band_gap_eV": 1.39, "gap_type": "indirect", "valence_top_at": "zone-boundary point k = (0.5, 0, 0)", "conduction_bottom_at": "near k = (0.21, −0.14, 0.01)", "least_direct_gap_eV": 1.45, "least_direct_gap_at": "zone-boundary point k = (0.5, 0, 0)", "band_gap_with_spin_orbit_eV": 1.23, "gap_type_with_spin_orbit": "indirect, but nearly direct", "least_direct_gap_with_spin_orbit_eV": 1.25}, "structure": {"cell": {"a": 5.022, "b": 4.993, "c": 5.863, "alpha": 72.69, "beta": 89.71, "gamma": 83.59}, "sites": [["Li", "2i", 0.1221, 0.2716, 0.1698], ["Li", "2i", 0.1217, 0.3011, 0.6912], ["Li", "2i", 0.4326, 0.7235, 0.5631], ["Ir", "2i", 0.3814, 0.7714, 0.0609], ["O", "1a", 0, 0, 0], ["O", "2i", 0.2404, 0.5262, 0.3559], ["O", "2i", 0.2743, 0.5097, 0.8868], ["O", "2i", 0.4921, 0.0036, 0.2644]], "relaxed_in": "r²SCAN", "starting_structure": "a calculated one from the Open Quantum Materials Database"}, "ground_state": {"method": "r²SCAN", "program": "dft", "energy_above_hull_meV_per_atom": 51, "band_gap_eV": 0.29, "band_gap_with_spin_orbit_eV": 0.23, "magnetic_order": "none"}, "notes_on_the_results": {"notes": ["The coupling changes the ground state's gap by at most a third, and on average narrows its direct gaps by under a third of the least one, so the bands are taken not to be inverted by it."]}, "run_times": {"this_property": ["HSE06 single point with band energies, 2 runs (15 atoms): 36 s (75 k-points, bands at 8 k-points) and 37 s (140 k-points, bands at 7 k-points) on 16 vCPUs (Intel Xeon).", "HSE06+SOC single point with band energies (15 atoms, 75 k-points, bands at 3 k-points): 3.6 min on 16 vCPUs (Intel Xeon).", "Together these used 77 vCPU-minutes."]}}